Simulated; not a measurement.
{"formula": "Nb2Ni3Si", "space_group": "P6_3/mmc", "property": "magnetocrystalline anisotropy and orbital moments", "method": {"name": "r²SCAN with spin–orbit coupling, in the projected form, by second variation, summed by tetrahedra, without the spins' canting", "program": "dft", "known_error": "On 20 ferromagnetic metals in our tests, given their measured structures and orders, it had the measured easy direction for 16 and the anisotropy constant within a factor of two for 10, but another order can reverse its sign. r²SCAN has no unique form for spins that can tilt. On 60 random magnets with small cells, in the DFT code but with smearing, older PAW data and coarser k-meshes, the spin–orbit part in its multicollinear form, which we trust less, differed from the projected form's by a median of 21%, and had the other sign for 6."}, "notes": ["The anisotropy is for 0 K, and includes the dipolar energy. We haven't tested the orbital moments against measurements.", "The remaining notes are on the crystal's structure and ground state.", "r²SCAN can give a metal moments that are too large, or that the real one lacks, and can choose the wrong order."], "values": {"anisotropy_constant_MJ_per_m3": -0.15, "anisotropy_energy_meV_per_magnetic_atom": -0.014, "easy_plane_at_right_angles_to": "c", "direction_is_clear_of_the_k_point_error": true, "field_that_turns_it_out_of_the_plane_T": 0.81, "spin_magnetisation_T": 0.46, "orbital_moments_μB": {"spins along c": {"Nb": -0.008, "Ni": 0.034}, "spins along a": {"Nb": -0.005, "Ni": 0.029}}}, "structure": {"cell": {"a": 4.848, "c": 7.624}, "sites": [["Nb", "4f", "1/3", "2/3", 0.0632], ["Ni", "6h", 0.8314, 0.6628, 0.25], ["Si", "2a", 0, 0, 0]], "relaxed_in": "r²SCAN", "starting_structure": "a calculated one from the Materials Project"}, "ground_state": {"method": "r²SCAN", "program": "dft", "energy_above_hull_meV_per_atom": 9, "magnetic_order": "ferromagnetic"}, "notes_on_the_results": {"notes": ["Spin–orbit coupling is added to the collinear state by second variation. In r²SCAN the spin moments within atomic spheres are Nb 0.55, Ni 0.56 μB. The magnetic atoms are taken to be those of Nb and Ni.", "The spins lie in the plane at right angles to c. Along c they cost 0.0143 meV per magnetic atom more, so K = −0.147 MJ/m³, to within about 0.052 from the k-points and how they are summed.", "In meV per magnetic atom, the energy along a less that along c is made of −0.0158 from spin–orbit coupling in second variation with smearing, +0.0020 from removing the smearing and −0.0004 from the dipolar fields between the atoms (without a sample's shape). Half the change in each element's spin–orbit energy is Nb +0.0047, Ni −0.0208, Si −0.0003. That splits what two elements cause together equally between them, and would add up to the first part if second order were exact.", "Orbital moments are means over a site's atoms, projected on orthogonalised (Löwdin) atomic orbitals, in second variation, and positive where parallel to the atom's spin.", "As a magnet it has no easy axis, and so no magnetic hardness.", "The dipolar part is summed over the spin density of the run without spin–orbit coupling. It leaves out each atom's field on itself, taking an atom to be all the points that lie nearest to it.", "In its projected form, r²SCAN sees the spin density only along the direction that is being tested, so a tilt of the spins away from that direction has no exchange field. Symmetry lets the spins cant when they lie along some of these directions. The projected form leaves out the energy of that canting, which can exceed the whole anisotropy, and reverse its sign.", "The finest k-mesh has 2,560 points. The directions' energies are summed on it by tetrahedra, which have no smearing but converge more slowly with the k-mesh. The density, the spin and orbital moments and the elements' shares have a Gaussian smearing of 0.1 eV. The PAW data and the cutoff, of 528 eV, are the defaults of the DFT code."]}, "run_times": {"this_property": ["r²SCAN single point (12 atoms, 320 k-points, spin-polarised): 16 s on 4 vCPUs (Intel Xeon).", "NumPy and SciPy, dipolar sum over the spin density: 6 s on 4 vCPUs (Intel Xeon).", "r²SCAN single point with force-theorem magnetic anisotropy, continued from the converged state (12 atoms, 320 k-points, 2,560-point k-mesh for the non-self-consistent bands, spin-polarised): 2.4 min on 4 vCPUs (Intel Xeon).", "Together these used 11 vCPU-minutes."]}}